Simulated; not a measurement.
{"formula": "V5Rh4Pd", "space_group": "P4/mmm", "property": "orbital make-up of the electronic states", "method": {"name": "r²SCAN, with Löwdin's projections of the states", "program": "our DFT code", "known_error": "In our tests on 61 crystals, our DFT code and VASP agreed within 0.05 eV on a centre and 1 point on a share nine times in ten, but another choice of orbitals often changes a share by 10 to 60% of itself, and typically moves a centre by 0.1 eV, or by 0.3 for an early metal's d and 0.7 for a metal's p."}, "notes": ["Our DFT code projects the states on free atoms' orbitals, made orthogonal by Löwdin's method, and our own script averages over energy, so counts and shares are approximate.", "A shell's centre is the mean energy of the middle 80% of its filled states, over all its element's atoms, and its marks are the means around their 10% and 90% points. Its count includes its share of the bonds, so a formally empty shell has one too.", "Energies are from the Fermi level, and states are counted down to −12 eV, or −17 for V 3d. A shell may have gaps between its marks, so its centre is a mean and needn't be a level. Weight in a distant band can pull a mark far out, and the centre too.", "Densities of states are of both spins, and are converged to about 5%, except beside narrow peaks and in dips. Those at the Fermi level are averaged over about 0.1 eV, so beside a steep edge they take in its tail.", "The rest of the states lies in shells that aren't named, such as most elements' outer s, or in no orbital, as between the atoms. Most metals' empty p shells aren't projected on, so their neighbours' counts and shares take in part of that weight.", "The remaining notes are on the crystal's structure and ground state.", "r²SCAN can give a metal moments that are too large, or that the real one lacks, and can choose the wrong order."], "values": {"filled_shells": {"V 3d": {"electrons_per_atom": 3.8, "centre_eV": -1.86, "lower_mark_eV": -4.6, "upper_mark_eV": -0.3}, "Rh 4d": {"electrons_per_atom": 8.2, "centre_eV": -3.26, "lower_mark_eV": -5.0, "upper_mark_eV": -1.2}, "Pd 4d": {"electrons_per_atom": 9.2, "centre_eV": -3.87, "lower_mark_eV": -5.3, "upper_mark_eV": -2.0}}, "states_at_the_fermi_level_per_eV_per_atom": 0.9, "mean_states_per_eV_per_atom_in_ranges_from_the_fermi_level": {"−1.5 to 0 eV": 1.09, "−0.3 to 0 eV": 1.0, "0 to 0.3 eV": 0.9, "0 to 1.5 eV": 1.09}, "shares_at_the_fermi_level_percent": {"V 3d": 70, "Rh 4d": 17, "Pd 4d": 2, "the rest": 11}, "states_at_the_fermi_level_per_eV_per_atom_of_its_element": {"V 3d": 1.26, "Rh 4d": 0.38, "Pd 4d": 0.17}}, "structure": {"cell": {"a": 2.717, "c": 18.395}, "sites": [["V", "1a", 0, 0, 0], ["V", "2g", 0, 0, 0.1975], ["V", "2g", 0, 0, 0.3943], ["Rh", "2h", 0.5, 0.5, 0.0982], ["Rh", "2h", 0.5, 0.5, 0.2953], ["Pd", "1d", 0.5, 0.5, 0.5]], "relaxed_in": "r²SCAN", "starting_structure": "a calculated one from the Alexandria database"}, "ground_state": {"method": "r²SCAN", "program": "our DFT code", "energy_above_hull_meV_per_atom": 50, "magnetic_order": "antiferromagnetic"}, "notes_on_the_results": {"notes": ["Within 1.5 eV of the Fermi level the density of states, per eV and atom and averaged over about 0.1 eV, is highest (1.78) at +1.15 eV. Within 1.5 eV of the Fermi level it is lowest (0.75) at +0.85 eV."]}, "run_times": {"this_property": ["Our DFT code, r²SCAN single point with density of states (20 atoms, 243 k-points, 1,156-point k-mesh for the density of states, spin-polarised): 95 s on 16 vCPUs (AMD EPYC)."]}}